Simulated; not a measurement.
{"formula": "MgRh3O6", "space_group": "P2/m", "property": "a calculation that gave no result", "of": {"calculation": "magnetocrystalline anisotropy", "settings": {"functional": "r2SCAN", "self-consistent": false}}, "method": {"name": "magnetocrystalline anisotropy, for the crystal as relaxed in r²SCAN", "program": "dft"}, "notes": ["The remaining notes are on the crystal's structure and ground state.", "Without a U, r²SCAN can turn an insulating oxide or halide with moments into a metal.", "r²SCAN can give a metal moments that are too large, or that the real one lacks, and can choose the wrong order."], "structure": {"cell": {"a": 6.056, "b": 3.074, "c": 6.189, "beta": 109.08}, "sites": [["Mg", "1a", 0, 0, 0], ["Rh", "1e", 0.5, 0.5, 0], ["Rh", "1f", 0, 0.5, 0.5], ["Rh", "1g", 0.5, 0, 0.5], ["O", "2m", 0.1846, 0, 0.4711], ["O", "2m", 0.4154, 0, 0.1674], ["O", "2n", 0.1404, 0.5, 0.8455]], "relaxed_in": "r²SCAN", "starting_structure": "a calculated one from the Alexandria database"}, "ground_state": {"method": "r²SCAN", "program": "dft", "energy_above_hull_meV_per_atom": 73, "magnetic_order": "ferrimagnetic"}, "notes_on_the_results": {"notes": ["The anisotropy is not settled, since the spins' response to spin–orbit coupling could not be solved."]}, "run_times": {"this_calculation": ["r²SCAN single point with force-theorem magnetic anisotropy, stopped by an error (10 atoms, 384 k-points, spin-polarised): 50 s on 16 vCPUs (AMD EPYC)."]}}